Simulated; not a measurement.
{"formula": "Ag5Br4F", "space_group": "R3m", "property": "spin–orbit splittings at the band edges", "method": {"name": "r²SCAN with spin–orbit coupling", "program": "dft", "known_error": "In our tests on 11 semiconductors with no atom heavier than tellurium, r²SCAN's split-off energies were typically 5% under the measured ones (in Carrier and Wei, arXiv:cond-mat/0403409), while its gaps are usually too narrow, and its spin splittings have had only one test against measurement (Sakano et al., arXiv:1205.3005)."}, "notes": ["The bands, and so the gap, were made self-consistent with spin–orbit coupling, with no atom moved.", "Coordinates of k are in the reciprocal axes of the conventional cell.", "The remaining notes are on the crystal's structure and ground state.", "r²SCAN+rVV10 puts Cu's and Ag's filled d levels too high, so such a compound's gap is typically 1 to 2 eV too narrow, and can close."], "caution": "The crystal's structure or ground state is in some doubt; see the notes after the results.", "values": {"r²SCAN_gap_without_the_coupling_eV": 0.48, "r²SCAN_gap_with_the_coupling_eV": 0.4, "valence_top_at": "zone-boundary point k = (0, 0, 1.5)", "conduction_bottom_at": "Γ", "valence_spin_splitting_meV": 0, "valence_spin_splitting_coefficient_α_eV_Å": "under 0.05", "conduction_spin_splitting_meV": 0, "conduction_spin_splitting_coefficient_α_eV_Å": "under 0.05"}, "structure": {"cell": {"a": 4.204, "c": 51.926}, "sites": [["Ag", "3a", 0, 0, 0], ["Ag", "3a", 0, 0, 0.1873], ["Ag", "3a", 0, 0, 0.3753], ["Ag", "3a", 0, 0, 0.5934], ["Ag", "3a", 0, 0, 0.7812], ["Br", "3a", 0, 0, 0.1362], ["Br", "3a", 0, 0, 0.5423], ["Br", "3a", 0, 0, 0.7302], ["Br", "3a", 0, 0, 0.948], ["F", "3a", 0, 0, 0.3325]], "relaxed_in": "r²SCAN+rVV10", "starting_structure": "a calculated one from the Alexandria database"}, "ground_state": {"method": "r²SCAN+rVV10", "program": "dft", "energy_above_hull_meV_per_atom": 115, "magnetic_order": "none"}, "notes_on_the_results": {"notes": ["Without the coupling, neither edge is a threefold level that lies clear of the other bands, so no split-off energy is given.", "Spins at the valence edge: the band's two branches lie within 1 meV of each other. Near the zone-boundary point k = (0, 0, 1.5) they have no splitting that is linear in k, or one with a coefficient under 0.05 eV Å. The fit gives about 0.005, which is too small to be resolved here.", "Spins at the conduction edge: the band's two branches lie within 1 meV of each other. Near Γ they have no splitting that is linear in k, or one with a coefficient under 0.05 eV Å. The fit gives about 0.017, which is too small to be resolved here.", "The remaining notes are on the crystal's structure and ground state.", "The crystal's relaxation moved far from the starting structure."]}, "run_times": {"this_property": ["r²SCAN single point, 2 runs (10 atoms): 7 s (49 k-points) and 18 s (196 k-points) on 4 vCPUs (Intel Xeon).", "r²SCAN single point with band energies, 2 runs (10 atoms, 121 k-points): 18 s (bands at 6 k-points) and 39 s (bands at 60 k-points) on 4 vCPUs (Intel Xeon).", "r²SCAN+SOC single point with band energies (10 atoms, 64 k-points, with a search for the band edges over many further k-points): 39 s on 16 vCPUs (Intel Xeon).", "Together these used 16 vCPU-minutes."]}}